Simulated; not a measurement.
{"formula": "InSbS3", "space_group": "Pnma", "property": "core-level shift in X-ray photoemission", "of": {"line": "S 2p", "reference": "2H-TaS₂, in space group 194"}, "method": {"name": "r²SCAN without spin–orbit coupling, with a core electron taken out of one atom in a supercell of 60 atoms, and the valence electrons relaxed (ΔSCF). Our own script subtracts the reference crystal's result", "program": "VASP 6.6.1, with our DFT code and pydefect 0.10.1 for a charged supercell's images", "known_error": "In our tests on 31 lines of mostly covalent crystals with a gap and no oxygen or halogen, it missed the measured shifts by 0.3 eV on average, usually too high, and by about 0.9 in diamond, AlN and ZnS, while in ionic oxides most shifts were about 1 eV too high."}, "notes": ["The hole leaves the supercell charged. The screening part includes a correction of +0.21 eV for its periodic images, with the electrons' permittivity of 7.5 to 9.2 that our DFT code gives in r²SCAN.", "Counted from the valence band's top, as the known error's measurements of such crystals are too, a shift tells as much of that top as of the atom's charge. Counted from the Fermi level, as most spectra are, the line would lie higher by up to that top's real distance from the conduction band. The top is r²SCAN's, whose error differs between kinds of state, so a small shift between two crystals with unlike tops may be the functional's.", "The sites of S are numbered as the structure lists them, and a value without a site is the mean over its atoms.", "A positive shift is a higher binding energy than the reference's. The initial-state part is from the level's depth in the ground state, and the screening part is positive where the hole is screened less well than in the reference. Satellites, vibrations and surfaces are left out.", "The level's depth is from the crystal's own cell, and the screening part from two runs of the supercell with the same settings, with the hole and without. There the hole's atom is a species of its own, and the others may have softer PAW files.", "The reference was calculated at its measured structure.", "The remaining notes are on the crystal's structure and ground state.", "The gap in r²SCAN+rVV10 is typically 20 to 30% too narrow, by our tests."], "caution": "The crystal's structure or ground state is in some doubt; see the notes after the results.", "structure": {"cell": {"a": 9.325, "b": 3.824, "c": 13.277}, "sites": [["In", "4c", 0.1526, 0.25, 0.0438], ["Sb", "4c", 0.0268, 0.25, 0.6505], ["S", "4c", 0.001, 0.25, 0.8833], ["S", "4c", 0.1587, 0.25, 0.484], ["S", "4c", 0.3094, 0.25, 0.2082]], "relaxed_in": "r²SCAN+rVV10", "starting_structure": "a calculated one from the Materials Project"}, "values": {"binding_energy_from_the_valence_band_top_eV": 160.42, "binding_energy_shift_eV": -0.39, "initial_state_part_eV": -0.58, "screening_part_eV": 0.19, "binding_energy_from_the_valence_band_top_by_site_eV": {"S1": 160.04, "S2": 160.46, "S3": 160.75}, "binding_energy_shift_by_site_eV": {"S1": -0.77, "S2": -0.35, "S3": -0.06}, "initial_state_part_by_site_eV": {"S1": -1.02, "S2": -0.51, "S3": -0.2}, "screening_part_by_site_eV": {"S1": 0.26, "S2": 0.16, "S3": 0.14}, "counted_from": "the valence band's top", "reference_counted_from": "the Fermi level"}, "ground_state": {"method": "r²SCAN+rVV10", "program": "our DFT code", "energy_above_hull_meV_per_atom": 0, "magnetic_order": "none"}, "notes_on_the_results": {"notes": ["The remaining notes are on the crystal's structure and ground state.", "Learned potentials relaxed some other structures of this formula and put them higher, and DFT didn't calculate them, so one may still be lower."]}, "run_times": {"this_property": ["Our DFT code, r²SCAN DFPT permittivity and Born charges with their ground state (20 atoms, 48 k-points, further k-points of its own for the field's response): 34 s on 16 vCPUs (AMD EPYC).", "pydefect, image-charge correction: 2 s on 4 vCPUs (Intel Xeon).", "Its runs, timed or not, include those on its reference."]}}